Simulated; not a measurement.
{"formula": "Na3GaH6", "space_group": "Cmc2_1", "property": "Bader charges", "method": {"name": "r²SCAN, with Bader's analysis of the density", "program": "our DFT code", "known_error": "In our tests on over 100 crystals, our DFT code's and VASP's mean charges of an element differed by 0.01 e in the median, and by about 0.3 e at most, in perchlorates, where our DFT code's match a calculation with all the electrons."}, "notes": ["Sites are numbered by element in the order of the structure's list, and are given only where an element's atoms differ by 0.05 e or more.", "A Bader charge is not an oxidation state: in a salt it's usually smaller, and in an alloy it also counts how the atoms share the space.", "Our own script averages the atoms' charges, and gives any maximum of the density on a bond between two like atoms of a non-metal or metalloid to those atoms.", "The remaining notes are on the crystal's structure and ground state.", "The gap in r²SCAN is typically 20 to 30% too narrow, by our tests."], "structure": {"cell": {"a": 9.339, "b": 10.507, "c": 6.082}, "sites": [["Na", "4a", 0, 0.0632, 0], ["Na", "8b", 0.2151, 0.4021, 0.0208], ["Ga", "4a", 0, 0.3326, 0.5939], ["H", "4a", 0, 0.287, 0.8478], ["H", "4a", 0, 0.4842, 0.6064], ["H", "8b", 0.1403, 0.2857, 0.4744], ["H", "8b", 0.1651, 0.0095, 0.2575]], "relaxed_in": "r²SCAN", "starting_structure": "a calculated one from the Alexandria database"}, "values": {"mean_charges_e": {"Na": 0.85, "Ga": 1.07, "H": -0.6}, "charges_of_unlike_sites_e": {"H1": -0.54, "H2": -0.51, "H3": -0.48, "H4": -0.8}, "mean_basin_volumes_Å3": {"Na": 10.9, "Ga": 17.5, "H": 16.4}}, "ground_state": {"method": "r²SCAN", "program": "our DFT code", "energy_above_hull_meV_per_atom": 51, "magnetic_order": "none"}, "run_times": {"this_property": ["Our DFT code, r²SCAN single point with Bader charges (20 atoms, 128 k-points): 41 s on 4 vCPUs (Intel Xeon)."]}}